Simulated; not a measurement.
{"formula": "Ca4AsI5", "space_group": "C2/m", "property": "spin–orbit splittings at the band edges", "method": {"name": "r²SCAN with spin–orbit coupling", "program": "dft", "known_error": "In our tests on 11 semiconductors with no atom heavier than tellurium, r²SCAN's split-off energies were typically 5% under the measured ones (in Carrier and Wei, arXiv:cond-mat/0403409), while its gaps are usually too narrow, and its spin splittings have had only one test against measurement (Sakano et al., arXiv:1205.3005)."}, "notes": ["The bands, and so the gap, were made self-consistent with spin–orbit coupling, with no atom moved.", "The crystal has an inversion, which with time reversal keeps every level twofold, so no band's spins are split.", "Coordinates of k are in the reciprocal axes of the conventional cell.", "The remaining notes are on the crystal's structure and ground state.", "The gap of a halide in r²SCAN+rVV10 is typically 25 to 35% too narrow, by our tests."], "values": {"r²SCAN_gap_without_the_coupling_eV": 2.28, "r²SCAN_gap_with_the_coupling_eV": 2.24, "valence_top_at": "Γ", "conduction_bottom_at": "zone-boundary point k = (0.5, 0.5, 0)", "valence_spin_splitting_meV": 0, "valence_spin_splitting_coefficient_α_eV_Å": 0, "conduction_spin_splitting_meV": 0, "conduction_spin_splitting_coefficient_α_eV_Å": 0}, "structure": {"cell": {"a": 19.235, "b": 4.385, "c": 8.723, "beta": 103.72}, "sites": [["Ca", "4i", 0.1551, 0, 0.0865], ["Ca", "4i", 0.4978, 0, 0.7738], ["As", "2a", 0, 0, 0], ["I", "2c", 0, 0, 0.5], ["I", "4i", 0.3302, 0, 0.1672], ["I", "4i", 0.3307, 0, 0.6575]], "relaxed_in": "r²SCAN+rVV10", "starting_structure": "a calculated one from the Alexandria database"}, "ground_state": {"method": "r²SCAN+rVV10", "program": "dft", "energy_above_hull_meV_per_atom": 8, "magnetic_order": "none"}, "notes_on_the_results": {"notes": ["Without the coupling, neither edge is a threefold level that lies clear of the other bands, so no split-off energy is given."]}, "run_times": {"this_property": ["r²SCAN single point, 2 runs (10 atoms): 17 s (36 k-points) and 41 s (120 k-points) on 4 vCPUs (Intel Xeon).", "r²SCAN single point with band energies (10 atoms, 36 k-points, bands at 64 k-points): 7 s on 16 vCPUs (AMD EPYC).", "r²SCAN single point with band energies (10 atoms, 36 k-points, bands at 32 k-points): 31 s on 4 vCPUs (Intel Xeon).", "r²SCAN+SOC single point with band energies (10 atoms, 36 k-points, with a search for the band edges over many further k-points): 12 s on 16 vCPUs (AMD EPYC).", "Together these used 11 vCPU-minutes."]}}